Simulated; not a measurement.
{"subject": "A step of wet etching: the Si–O bond of Si(OH)₂–O in the ring Si(OH)₂O(SiH₂O)₄, attacked in water by OH⁻, with 3 further water molecules", "context": "The cluster is a free molecule that stands for one site of SiO₂, with no lattice to hold it. The etchant is met in TMAH, KOH and ammonia baths. Clusters and etchants are crossed systematically, so this needn't be a workable etch, and one step's rate isn't a film's etch rate.", "cluster_smiles": "O[Si:1]1(O)O[SiH2]O[SiH2]O[SiH2]O[SiH2][O:2]1", "etchant_smiles": "[OH-:3]", "numbered_atoms": "1 is the centre, 2 leaves it, and 3 or an atom like it attacks. Protons on N, O, S and halogens are free to move, so the names are of the starting forms.", "total_charge": -1, "method": {"search": "A learned potential (OrbMol-v2), with a correction for the solvent that we fitted to DFT, searched at random for the complexes, intermediates and saddles, with protons passing directly or by way of the other molecules. It kept only paths on which the named etchant breaks the named bond, though a water may bind the centre too, and which leave the cluster's other bonds whole. So an attack by another of the molecules, on another bond or on a capping group may be faster. Most of that search ran on a quicker network that we taught to copy the potential, which then refined the lowest. All structures are closed shells, so no path by way of radicals, or of the solid's own electrons and holes, was searched.", "structures_and_vibrations": "B3LYP-D4 in PySCF, in a C-PCM continuum of water with SMD's radii (but at least 2 Å for metals), then converged the lowest candidates, followed each saddle downhill to both its ends by relaxations in short steps, and gave the vibrations, by differences of its forces. Its basis is def2-SVP on H to F, and def2-TZVP on heavier atoms without the main groups' f functions, with diffuse functions on N, chalcogens and halogens. Every structure, vibration and energy here is from DFT or beyond. ", "energies": "Final energies are single points by PySCF, in the def2-TZVPD basis with density fitting, in SMD's continuum of water at 25 °C, with SMD18's radii for Br and I and at least 2 Å for each metal. Elements past Kr have def2's scalar-relativistic core potentials, and there is no other relativity, no spin–orbit coupling and no counterpoise correction. The second continuum is C-PCM, with 1.2 times the van der Waals radii (1.32 Å for H, and at least 2.4 Å for metals) and no surface tensions. The values in a vacuum are on the same structures. There most ions with two or more negative charges don't bind their last electrons, which only the basis holds in. CCSD(T) is a composite estimate of its basis limit in a vacuum, with ωB97M-V's solvation energy added: Hartree–Fock in quadruple zeta, MP2's correlation extrapolated from triple and quadruple zeta (both by PySCF), and Psi4's DLPNO-CCSD(T) less its local MP2 in triple zeta, with its normal cut-offs, but for a tight one on pairs and looser ones on triples. The bases are jun-cc-pV(n+d)Z for H, B to F and Al to Cl, cc-pwCVnZ for the d block, and aug-cc-pwCVnZ less its highest diffuse shell for the heavier p block, with core potentials from Cu on. The d block's outer cores and the heavier p block's d shells are correlated, and other cores are frozen. On 14 small reactions of ours, the local approximation was 0.014 eV (0.6% of their mean size) from canonical CCSD(T) on average, and at most 0.04 eV (3%), and bound every complex a little too weakly.", "charges_and_bond_orders": "Charges, Wiberg's bond orders (both in intrinsic atomic orbitals) and frontier levels are ωB97M-V's in SMD. Atoms are numbered by their lines in that point's own structure, and angles are in degrees.", "free_energies": "A free energy adds to each method's energy the zero-point and thermal terms of a rigid rotor and harmonic oscillator, with Grimme's free-rotor entropy for soft modes, at 1 mol/L. Each state is the lowest arrangement that was found for it, with no symmetry number or entropy of conformers, so values are for one bond. Changes of conformer and of hydrogen bonds, the moves of protons away from an intermediate's centre or within the reactants' and products' complexes, and a metal's uptake of water are all taken to be fast.", "barriers_and_rates": "The barrier is the largest rise in free energy along the path, from the separate reactants, their complex, or any intermediate that is reached before that rise's top. B3LYP-D4, with estimated thermal terms, judges which minima off the path are so reached. But where such a minimum seemed deep enough to raise the barrier, and its way in lay within about 30 kJ/mol of that top, ωB97M-V at 25 °C settles it for all methods. Every method's barrier is along the path that is lowest by ωB97M-V, which needn't be its own lowest. Rates are Eyring's, with no tunnelling or recrossing. The continuum is that of pure water at 25 °C at every temperature, which is a rough stand-in for a hot or concentrated bath, and its own entropy is counted in the energy. Bringing molecules together costs a gas's entropy here, so a barrier from the separate reactants probably grows too fast with temperature, by roughly 15 kJ/mol in 100 K, and these rates give no reliable activation energy."}, "known_errors": "These calculations missed their check against measurements, in every method. On 31 measured rates of molecules in water, ωB97M-V's barriers are 13 kJ/mol (17%) off on average, which is over a hundredfold in rate. It orders 49 of 53 clearly different pairs of molecules' rates rightly, but its differences are about as far off as the measured ones are large. Against 19 etch rates of Si, Ge and their compounds, each taken as one site's barrier, it's 27 kJ/mol (30%) off, and orders only 16 of 21 clear pairs rightly, so it doesn't predict selectivities. Its 22 activation energies are 30 kJ/mol (51%) too low on average. No molecule tested an oxidation, fluoride's attack on Si, or any bond of Si or Ge but Si–O, and nothing tested HfO₂, ZrO₂, a low-k film or any III–V compound but AlN. For Si–O bonds, ωB97M-V's barriers are 13 kJ/mol (19%) too high on average for four methylsiloxanes with H₃O⁺ and OH⁻, but 30 (30%) too low against six etch rates of silica. Water's own path also runs in such a bath, so a barrier above water's doesn't mean that this etchant slows the step. In our own tests, three new searches in place of the one, with an earlier and less thorough way of following them up, moved 102 barriers by 4 kJ/mol (6%) on average, 13 of them by over 10, and by at most 26. Converging and vibrating the structures again in a triple-zeta basis on every atom moved 21 smaller cases' barriers by 1.2 kJ/mol (1.4%) on average, and by at most 4. The forces leave out the grid's response. Adding it, on a finer grid, moved 34 structures' free energies by 0.3 kJ/mol on average (0.4% of a typical barrier), and by at most 3.", "separate_reactants": {"about": "The zero of every level is the cluster alone at 1 mol/L, and the etchant together with its waters at 1 mol/L, each in the continuum.", "cluster": {"centre": "Si2", "centre's_charge": 1.96, "centre's_neighbours": [{"atoms": "Si2–O12", "group": "O(Si), which leaves", "length_ang": 1.628, "bond_order": 0.71, "charge": -1.02, "hydrogen_bonds_accepted": 0}, {"atoms": "Si2–O1", "group": "OH", "length_ang": 1.634, "bond_order": 0.75, "charge": -0.91, "hydrogen_bonds_accepted": 0, "angle_from_the_leaving_atom": 110}, {"atoms": "Si2–O3", "group": "OH", "length_ang": 1.625, "bond_order": 0.77, "charge": -0.91, "hydrogen_bonds_accepted": 0, "angle_from_the_leaving_atom": 111}, {"atoms": "Si2–O4", "group": "O(Si)", "length_ang": 1.622, "bond_order": 0.71, "charge": -1.02, "hydrogen_bonds_accepted": 0, "angle_from_the_leaving_atom": 109}], "highest_filled_eV": -10.848, "lowest_empty_eV": 0.76}, "etchant_with_its_waters": {"molecules": "OH⁻ + 3 H₂O", "highest_filled_eV": -9.85}}, "mechanism": "associative: the centre takes a new group, and the bond breaks afterwards", "lowest_path_found": [{"point": "the reactants' complex", "molecules": "Si₅H₉O₇⁻ + 4 H₂O", "free_energy_at_25_C_kJ_per_mol": {"ωB97M-V": -27.4, "PBE0-D3(BJ)": -27.7, "r²SCAN-D4": -31.3, "LC-ωPBE-D3(BJ)": -23.4, "ωB97M-V in C-PCM": -27.3}, "energy_without_thermal_terms_by_ωB97M-V_kJ_per_mol": -98.3, "centre": "Si2", "centre's_charge": 1.88, "centre's_neighbours": [{"atoms": "Si2–O12", "group": "O(Si), which leaves", "length_ang": 1.66, "bond_order": 0.66, "charge": -1.02, "hydrogen_bonds_accepted": 0}, {"atoms": "Si2–O1", "group": "O", "length_ang": 1.585, "bond_order": 0.94, "charge": -1.04, "hydrogen_bonds_accepted": 3, "angle_from_the_leaving_atom": 111}, {"atoms": "Si2–O3", "group": "OH", "length_ang": 1.642, "bond_order": 0.75, "charge": -0.94, "hydrogen_bonds_accepted": 0, "angle_from_the_leaving_atom": 108}, {"atoms": "Si2–O4", "group": "O(Si)", "length_ang": 1.648, "bond_order": 0.67, "charge": -1.02, "hydrogen_bonds_accepted": 0, "angle_from_the_leaving_atom": 105}]}, {"point": "saddle 1", "what": "Between the two ends of its descents, Si2–O15 forms and H17 moves from O15 to O1.", "unstable_mode_per_cm": "197i", "that_mode_mostly_changes": ["Si2–O15"], "free_energy_at_25_C_kJ_per_mol": {"ωB97M-V": 34.1, "PBE0-D3(BJ)": 40.7, "r²SCAN-D4": 30.5, "LC-ωPBE-D3(BJ)": 42.0, "ωB97M-V in C-PCM": 29.6}, "energy_without_thermal_terms_by_ωB97M-V_kJ_per_mol": -45.1, "centre": "Si2", "centre's_charge": 1.88, "centre's_neighbours": [{"atoms": "Si2–O12", "group": "O(Si), which leaves", "length_ang": 1.644, "bond_order": 0.68, "charge": -1.01, "hydrogen_bonds_accepted": 0}, {"atoms": "Si2–O1", "group": "OH", "length_ang": 1.648, "bond_order": 0.75, "charge": -0.91, "hydrogen_bonds_accepted": 0, "angle_from_the_leaving_atom": 117}, {"atoms": "Si2–O3", "group": "OH", "length_ang": 1.647, "bond_order": 0.73, "charge": -0.9, "hydrogen_bonds_accepted": 1, "angle_from_the_leaving_atom": 115}, {"atoms": "Si2–O4", "group": "O(Si)", "length_ang": 1.674, "bond_order": 0.64, "charge": -1.02, "hydrogen_bonds_accepted": 0, "angle_from_the_leaving_atom": 100}, {"atoms": "Si2–O15", "group": "OH", "length_ang": 2.381, "bond_order": 0.21, "charge": -0.9, "hydrogen_bonds_accepted": 2, "angle_from_the_leaving_atom": 85}]}, {"point": "intermediate 1", "what": "an adduct", "molecules": "Si₅H₁₁O₈⁻ + 3 H₂O", "free_energy_at_25_C_kJ_per_mol": {"ωB97M-V": -8.5, "PBE0-D3(BJ)": 6.4, "r²SCAN-D4": -4.2, "LC-ωPBE-D3(BJ)": 1.9, "ωB97M-V in C-PCM": -11.9}, "energy_without_thermal_terms_by_ωB97M-V_kJ_per_mol": -97.8, "centre": "Si2", "centre's_charge": 1.84, "centre's_neighbours": [{"atoms": "Si2–O12", "group": "O(Si), which leaves", "length_ang": 1.795, "bond_order": 0.5, "charge": -1.0, "hydrogen_bonds_accepted": 1}, {"atoms": "Si2–O1", "group": "OH", "length_ang": 1.685, "bond_order": 0.69, "charge": -0.93, "hydrogen_bonds_accepted": 0, "angle_from_the_leaving_atom": 89}, {"atoms": "Si2–O3", "group": "OH", "length_ang": 1.694, "bond_order": 0.66, "charge": -0.9, "hydrogen_bonds_accepted": 0, "angle_from_the_leaving_atom": 87}, {"atoms": "Si2–O4", "group": "O(Si)", "length_ang": 1.788, "bond_order": 0.53, "charge": -1.04, "hydrogen_bonds_accepted": 0, "angle_from_the_leaving_atom": 178}, {"atoms": "Si2–O13", "group": "OH", "length_ang": 1.674, "bond_order": 0.69, "charge": -0.91, "hydrogen_bonds_accepted": 0, "angle_from_the_leaving_atom": 92}]}, {"point": "saddle 2", "what": "Between the two ends of its descents, Si2–O12 breaks.", "unstable_mode_per_cm": "204i", "that_mode_mostly_changes": ["Si2–O12"], "free_energy_at_25_C_kJ_per_mol": {"ωB97M-V": 17.1, "PBE0-D3(BJ)": 25.5, "r²SCAN-D4": 18.6, "LC-ωPBE-D3(BJ)": 25.2, "ωB97M-V in C-PCM": 17.2}, "energy_without_thermal_terms_by_ωB97M-V_kJ_per_mol": -61.4, "centre": "Si2", "centre's_charge": 1.9, "centre's_neighbours": [{"atoms": "Si2–O12", "group": "O(Si), which leaves", "length_ang": 2.336, "bond_order": 0.21, "charge": -1.05, "hydrogen_bonds_accepted": 1}, {"atoms": "Si2–O1", "group": "OH", "length_ang": 1.68, "bond_order": 0.66, "charge": -0.9, "hydrogen_bonds_accepted": 1, "angle_from_the_leaving_atom": 177}, {"atoms": "Si2–O3", "group": "OH", "length_ang": 1.659, "bond_order": 0.71, "charge": -0.88, "hydrogen_bonds_accepted": 1, "angle_from_the_leaving_atom": 78}, {"atoms": "Si2–O4", "group": "O(Si)", "length_ang": 1.632, "bond_order": 0.68, "charge": -1.01, "hydrogen_bonds_accepted": 0, "angle_from_the_leaving_atom": 84}, {"atoms": "Si2–O13", "group": "OH", "length_ang": 1.648, "bond_order": 0.75, "charge": -0.91, "hydrogen_bonds_accepted": 0, "angle_from_the_leaving_atom": 79}], "other_imaginary_modes_counted_as_real_per_cm": ["15i"]}, {"point": "the products' complex", "molecules": "Si₅H₁₁O₈⁻ + 3 H₂O", "free_energy_at_25_C_kJ_per_mol": {"ωB97M-V": -29.3, "PBE0-D3(BJ)": -32.0, "r²SCAN-D4": -39.1, "LC-ωPBE-D3(BJ)": -23.6, "ωB97M-V in C-PCM": -33.3}, "energy_without_thermal_terms_by_ωB97M-V_kJ_per_mol": -101.7, "centre": "Si2", "centre's_charge": 1.92, "centre's_neighbours": [{"atoms": "Si2–O12", "group": "O(Si), which leaves", "length_ang": 3.663, "bond_order": 0, "charge": -1.02, "hydrogen_bonds_accepted": 3}, {"atoms": "Si2–O1", "group": "OH", "length_ang": 1.638, "bond_order": 0.76, "charge": -0.95, "hydrogen_bonds_accepted": 0}, {"atoms": "Si2–O3", "group": "OH", "length_ang": 1.636, "bond_order": 0.75, "charge": -0.95, "hydrogen_bonds_accepted": 0}, {"atoms": "Si2–O4", "group": "O(Si)", "length_ang": 1.634, "bond_order": 0.7, "charge": -1.02, "hydrogen_bonds_accepted": 0}, {"atoms": "Si2–O15", "group": "OH", "length_ang": 1.624, "bond_order": 0.78, "charge": -0.95, "hydrogen_bonds_accepted": 0}]}], "barrier": {"at_25_C_kJ_per_mol": {"ωB97M-V": 61.5, "PBE0-D3(BJ)": 68.4, "r²SCAN-D4": 61.9, "LC-ωPBE-D3(BJ)": 65.4, "ωB97M-V in C-PCM": 56.9}, "range_over_the_methods_kJ_per_mol": 11.5, "that_range_as_percent_of_ωB97M-V's_barrier": 19, "by_ωB97M-V_it_runs": "from the reactants' complex to saddle 1", "its_parts_by_ωB97M-V_kJ_per_mol": {"energy_in_a_vacuum": 36.2, "the_continuum": 17.0, "zero_point_energy": 0.8, "thermal_enthalpy": -4.7, "minus_T_times_entropy": 12.3}, "the_same_rise_by_the_structures'_B3LYP-D4_kJ_per_mol": 80.0}, "rates": [{"celsius": 25, "barrier_by_ωB97M-V_kJ_per_mol": 61.5, "log10_of_the_rate_per_second_with_1_mol_per_L_of_etchant": {"ωB97M-V": 2.0, "PBE0-D3(BJ)": 0.8, "r²SCAN-D4": 2.0, "LC-ωPBE-D3(BJ)": 1.3, "ωB97M-V in C-PCM": 2.8}, "log10_of_the_dilute_rate_constant_from_the_separate_reactants_by_ωB97M-V_L_per_mol_s": 6.8}, {"celsius": 80, "barrier_by_ωB97M-V_kJ_per_mol": 63.4, "log10_of_the_rate_per_second_with_1_mol_per_L_of_etchant": {"ωB97M-V": 3.5, "PBE0-D3(BJ)": 2.5, "r²SCAN-D4": 3.4, "LC-ωPBE-D3(BJ)": 2.9, "ωB97M-V in C-PCM": 4.2}}], "net_reaction": {"about": "That bond's reaction with the neutral reagent, between separate molecules in the continuum with no explicit water, each at 1 mol/L but for water, which is pure. Against eight measured equilibria, ωB97M-V's net reactions are 28 kJ/mol (109%) too favourable for the four in which HF replaces a borate's OH, and 6 (47%) off on average for the rest.", "smiles": "O + O[Si]1(O)O[SiH2]O[SiH2]O[SiH2]O[SiH2]O1 >> O[SiH2]O[SiH2]O[SiH2]O[SiH2]O[Si](O)(O)O", "free_energy_at_25_C_kJ_per_mol": {"ωB97M-V": 24.7, "PBE0-D3(BJ)": 22.2, "r²SCAN-D4": 21.4, "LC-ωPBE-D3(BJ)": 25.4, "CCSD(T)": 28.8, "ωB97M-V in C-PCM": 24.4}, "energy_without_thermal_terms_by_ωB97M-V_kJ_per_mol": -6.2}, "starts_in_the_search": 9143, "series": ["Si(OH)₂ in a ring of O and SiH₂, in which what changes is the ring's size", "Si(OH)₂–O in the ring Si(OH)₂O(SiH₂O)₄ with each etchant"], "structures_ang": {"the separate cluster": ["O -0.365 1.023 1.931", "Si 0.872 1.494 0.974", "O 1.691 2.681 1.723", "O 1.939 0.295 0.734", "Si 2.271 -1.304 0.605", "O 0.891 -2.122 0.268", "Si -0.700 -2.386 0.527", "O -1.535 -1.003 0.171", "Si -2.364 -0.320 -1.086", "O -1.320 0.528 -2.017", "Si -0.085 1.610 -2.015", "O 0.297 1.988 -0.466", "H -1.011 0.399 1.554", "H 1.243 3.515 1.929", "H 3.207 -1.499 -0.515", "H 2.822 -1.783 1.888", "H -1.144 -3.466 -0.373", "H -0.935 -2.683 1.951", "H -3.366 0.586 -0.496", "H -2.961 -1.382 -1.917", "H -0.524 2.843 -2.692", "H 1.077 0.986 -2.677"], "the reactants' complex": ["O -0.904 -0.766 0.683", "Si -1.024 0.797 0.447", "O -2.372 1.491 1.075", "O -1.055 1.228 -1.144", "Si -0.845 0.855 -2.712", "O 0.393 -0.198 -2.919", "Si 1.595 -1.198 -2.469", "O 2.478 -0.524 -1.252", "Si 3.396 0.800 -0.911", "O 2.434 2.053 -0.496", "Si 1.432 2.677 0.650", "O 0.293 1.591 1.073", "O -1.953 -2.429 -1.109", "O 1.493 -1.782 1.282", "O -3.231 0.448 3.447", "O -1.957 -1.869 2.829", "H -1.528 -1.469 2.011", "H -2.707 1.147 1.941", "H -0.511 2.098 -3.437", "H -2.069 0.232 -3.257", "H 2.469 -1.410 -3.640", "H 1.045 -2.463 -1.949", "H 4.272 0.437 0.220", "H 4.154 1.194 -2.115", "H 0.821 3.886 0.061", "H 2.222 2.994 1.857", "H -1.543 -1.805 -0.445", "H -1.201 -2.878 -1.521", "H 2.037 -1.505 0.528", "H -2.822 -0.449 3.326", "H -4.187 0.292 3.454", "H 0.597 -1.396 1.070", "H -1.222 -2.082 3.423"], "saddle 1": ["O -2.799 0.635 0.091", "Si -1.208 0.456 -0.300", "O -0.487 -1.023 -0.231", "O -1.393 0.574 -1.959", "Si -0.716 1.362 -3.205", "O 0.849 0.901 -3.424", "Si 2.031 -0.166 -3.066", "O 2.779 0.282 -1.682", "Si 3.211 0.117 -0.117", "O 2.249 1.045 0.829", "Si 1.100 2.219 0.817", "O -0.211 1.733 -0.019", "O -2.891 -1.620 2.839", "O -2.507 -3.006 0.442", "O -1.184 0.209 2.068", "O 0.633 -1.559 2.254", "H -2.888 0.558 1.056", "H -0.032 -1.277 0.605", "H -0.708 2.824 -2.982", "H -1.471 1.019 -4.428", "H 3.021 -0.116 -4.158", "H 1.464 -1.520 -2.896", "H 3.058 -1.290 0.304", "H 4.605 0.581 0.028", "H 1.629 3.415 0.128", "H 0.766 2.517 2.223", "H -2.509 -2.083 3.598", "H -2.233 -0.882 2.617", "H -2.687 -2.583 1.314", "H -1.127 1.041 2.559", "H -0.030 -0.785 2.341", "H -1.824 -2.426 0.054", "H 1.508 -1.150 2.302"], "intermediate 1": ["O 0.180 3.161 0.979", "Si 0.547 1.660 0.309", "O 1.976 0.877 0.774", "O 1.393 2.419 -1.071", "Si 1.280 2.046 -2.640", "O 1.516 0.436 -2.945", "Si 0.984 -1.071 -2.614", "O 1.512 -1.577 -1.157", "Si 1.688 -2.207 0.328", "O 0.495 -1.725 1.357", "Si 0.188 -0.503 2.446", "O -0.245 0.876 1.716", "O -0.526 0.963 -0.771", "O -2.880 1.388 2.054", "O -2.843 -0.443 -0.089", "O -1.996 -2.963 0.801", "H 0.470 3.882 0.403", "H 2.696 1.018 0.145", "H -0.015 2.444 -3.244", "H 2.376 2.741 -3.359", "H 1.594 -1.956 -3.631", "H -0.488 -1.157 -2.681", "H 1.548 -3.676 0.220", "H 3.010 -1.842 0.870", "H -0.966 -0.979 3.241", "H 1.374 -0.360 3.319", "H -1.259 0.408 -0.428", "H -1.895 1.305 1.962", "H -3.091 2.269 1.709", "H -3.022 0.112 0.701", "H -2.621 -1.337 0.255", "H -1.088 -2.657 1.004", "H -1.894 -3.551 0.037"], "saddle 2": ["O -0.443 0.297 -2.910", "Si -1.044 0.595 -1.370", "O 0.031 1.756 -0.869", "O -0.842 -0.890 -0.726", "Si -0.529 -2.480 -0.841", "O 0.872 -2.828 -0.069", "Si 2.165 -2.361 0.808", "O 1.945 -0.837 1.393", "Si 1.099 -0.029 2.562", "O -0.478 -0.418 2.508", "Si -1.971 0.072 1.940", "O -1.876 1.129 0.747", "O -2.582 1.056 -1.742", "O 2.165 -0.776 -2.849", "O -2.503 3.689 0.987", "O 2.709 1.012 -0.720", "H -0.464 1.035 -3.536", "H -0.218 2.064 0.020", "H -0.394 -2.889 -2.254", "H -1.613 -3.225 -0.171", "H 2.320 -3.301 1.938", "H 3.361 -2.325 -0.052", "H 1.633 -0.435 3.878", "H 1.310 1.409 2.300", "H -2.670 -1.191 1.585", "H -2.662 0.660 3.123", "H -3.059 1.281 -0.925", "H 1.244 -0.460 -2.971", "H 2.490 -0.208 -2.117", "H -2.267 2.717 0.908", "H -2.171 4.086 0.168", "H 1.793 1.360 -0.807", "H 2.651 0.437 0.064"], "the products' complex": ["O -1.123 -1.191 -2.832", "Si -0.712 0.006 -1.793", "O 0.879 0.378 -1.888", "O -1.543 1.312 -2.318", "Si -1.951 2.855 -1.973", "O -2.139 3.058 -0.357", "Si -1.461 2.920 1.125", "O 0.142 2.651 0.955", "Si 1.578 2.168 1.581", "O 1.372 0.951 2.647", "Si 0.800 -0.604 2.809", "O 0.559 -1.298 1.386", "O 2.436 -1.284 -0.462", "O -0.046 -3.556 -2.096", "O -1.167 -0.344 -0.274", "O -0.125 -3.727 0.619", "H -0.747 -2.084 -2.607", "H 1.516 -0.225 -1.417", "H -0.885 3.760 -2.455", "H -3.246 3.147 -2.615", "H -1.671 4.199 1.835", "H -2.088 1.799 1.853", "H 2.430 1.744 0.454", "H 2.182 3.301 2.313", "H 1.821 -1.314 3.626", "H -0.454 -0.491 3.605", "H 1.771 -1.343 0.290", "H -0.064 -3.623 -1.104", "H 0.893 -3.593 -2.333", "H -0.486 -0.694 0.394", "H 2.451 -2.168 -0.860", "H 0.110 -2.821 0.979", "H -1.035 -3.887 0.912"]}, "run_times": ["search by a learned potential (OrbMol-v2) plus a model of solvation (33 atoms): 880 s on 32 vCPUs (AMD EPYC).", "convergence of saddles, with the descents to their ends, by B3LYP-D4 in C-PCM water, in PySCF, 2 runs (33 atoms): 1,032 to 1,448 s each on 16 vCPUs (Intel Xeon).", "relaxation of the lowest candidates by B3LYP-D4 in C-PCM water, in PySCF, 4 runs (25 to 33 atoms): 478 to 904 s each on 16 vCPUs (AMD EPYC, Intel Xeon).", "vibrations by B3LYP-D4 in C-PCM water, in PySCF, 6 runs (25 to 33 atoms): 623 to 1,629 s each on 32 vCPUs (AMD EPYC).", "search by a learned potential (OrbMol-v2) plus a model of solvation, 3 runs (11 to 25 atoms): 298 to 450 s each on 16 vCPUs (AMD EPYC, Intel Xeon).", "relaxation of the lowest candidates by B3LYP-D4 in C-PCM water, in PySCF (22 atoms): 421 s on 8 vCPUs (AMD EPYC).", "vibrations by B3LYP-D4 in C-PCM water, in PySCF (22 atoms): 723 s on 16 vCPUs (AMD EPYC).", "relaxation of the lowest candidates by B3LYP-D4 in C-PCM water, in PySCF, 2 runs (3 to 11 atoms): 17 to 108 s each on 4 vCPUs (AMD EPYC).", "vibrations by B3LYP-D4 in C-PCM water, in PySCF, 2 runs (3 to 11 atoms): 7 to 101 s each on 4 vCPUs (AMD EPYC).", "search by a learned potential (OrbMol-v2) plus a model of solvation (3 atoms): 10 s on 4 vCPUs (AMD EPYC).", "def2-TZVPD single points in PySCF, in four functionals in SMD water, and in ωB97M-V also in C-PCM and a vacuum, 6 runs (25 to 33 atoms): 679 to 1,393 s each on 8 vCPUs (AMD EPYC).", "def2-TZVPD single points in PySCF, in four functionals in SMD water, and in ωB97M-V also in C-PCM and a vacuum, 3 runs (3 to 22 atoms): 18 to 1,274 s each on 4 vCPUs (AMD EPYC)."]}